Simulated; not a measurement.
{"formula": "Li2BaMg2Ge2", "space_group": "R-3m", "property": "plasma frequency and Fermi velocity", "method": {"name": "r²SCAN", "program": "The DFT code and BoltzTraP2 26.3.1", "known_error": "In our tests on 28 metals, its plasma frequencies missed the measured ones by 13% in the median and were mostly too high, most of all in the magnets Fe and FeSn, at 1.7 and 2.6 times the measured."}, "notes": ["BoltzTraP2 interpolated the bands from 1008 irreducible k-points. The sums over the Fermi surface are at 300 K, without spin–orbit coupling. The plasma frequency is Drude's, unscreened. All electrons are taken to have one mean free path λ, which isn't calculated. Correlations that make electrons heavier are left out."], "caution": "Some of these results are doubtful; see the notes after them.", "structure": {"cell": {"a": 4.592, "c": 26.227}, "sites": [["Li", "6c", 0, 0, 0.4303], ["Ba", "3a", 0, 0, 0], ["Mg", "6c", 0, 0, 0.1359], ["Ge", "6c", 0, 0, 0.2422]], "relaxed_in": "r²SCAN", "starting_structure": "a measured one from the Crystallography Open Database"}, "values": {"plasma_frequency_eV": 0.66, "rms_fermi_velocity_1e5_m_per_s": 2.63, "resistivity_times_mean_free_path_1e-16_ohm_m2": 312, "lowest_plasma_frequency_eV": 0.64, "highest_plasma_frequency_eV": 0.67, "resistivity_times_mean_free_path_along_best_axis_1e-16_ohm_m2": 302, "resistivity_times_mean_free_path_along_worst_axis_1e-16_ohm_m2": 336}, "ground_state": {"method": "r²SCAN", "program": "dft", "energy_above_hull_meV_per_atom": 0, "magnetic_order": "none"}, "notes_on_the_results": {"notes": ["The plasma frequency is 0.67 eV in the ab plane and 0.64 along c, with a root mean square of 0.66. On their own k-mesh, these sums have 0.055 states per eV and atom at the Fermi level.", "The resistivity times λ is 302 × 10⁻¹⁶ Ω m² in the ab plane and 336 along c, with a harmonic mean of 312.", "In this method it has few carriers, whose number rests on a slight overlap of the bands, so these figures are only rough.", "The remaining notes are on the crystal's structure and ground state.", "The ground state's bands, in r²SCAN, touch or overlap only slightly, and that functional can close a real gap."]}, "run_times": {"this_property": ["r²SCAN single point with band energies, 2 runs (7 atoms, 338 k-points): 10 s (bands at 58 k-points) and 17 s (bands at 144 k-points) on 4 vCPUs (AMD EPYC).", "r²SCAN single point with band energies, 5 runs (7 atoms, 338 k-points): from 11 s (bands at 320 k-points) to 17 s (bands at 396 k-points) on 16 vCPUs (AMD EPYC), summing to 69 s.", "BoltzTraP2, band interpolation and Boltzmann transport, 4 runs (7 atoms, 5 bands): from 2 s (58 irreducible k-points) to 7 s (1,008 irreducible k-points) on 4 vCPUs (AMD EPYC), summing to 16 s.", "Together these used 21 vCPU-minutes."]}}